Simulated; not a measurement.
{"formula": "AsS5F", "space_group": "P1", "property": "second-order optical susceptibility", "method": {"name": "r²SCAN perturbation theory to third order, for the electrons at low frequency with the ions held, on the structure from r²SCAN+rVV10", "program": "The DFT code, with our own scripts for the figures over directions", "known_error": "In our tests on CdTe, ZnGeP₂, GaAs and ZnO, whose gaps in r²SCAN are under 1.5 eV, the largest entries were 1.2, 1.2, 1.35 and 3.2 times those measured with infrared light (ZnO's by Zu et al., arXiv:2304.14532), and a smaller entry was far rougher."}, "notes": ["The response has local fields but no excitons, and keeps r²SCAN's own gap, which is about 1.6 eV on its k-mesh, though a mesh can miss the band edges.", "d is half of χ⁽²⁾, in Voigt's notation with x along a and y in the plane of a and b. Symmetry, and Kleinman's at low frequency, gives the entries that aren't listed, and all change sign in the inverted crystal.", "A powder's d is Kurtz and Perry's root mean square over orientations, which ignores phase matching. The largest d is a size, without its sign.", "The remaining notes are on the crystal's structure and ground state.", "The gap in r²SCAN+rVV10 is typically 20 to 30% too narrow, by our tests."], "structure": {"cell": {"a": 4.471, "b": 4.631, "c": 8.088, "alpha": 104.14, "beta": 88.26, "gamma": 100.81}, "sites": [["As", "1a", 0, 0, 0], ["S", "1a", 0.0301, 0.2191, 0.7771], ["S", "1a", 0.0584, 0.71, 0.3356], ["S", "1a", 0.3819, 0.7096, 0.5149], ["S", "1a", 0.6662, 0.4283, 0.3858], ["S", "1a", 0.7462, 0.5144, 0.869], ["F", "1a", 0.375, 0.9183, -0.0148]], "relaxed_in": "r²SCAN+rVV10", "starting_structure": "a calculated one from the Alexandria database"}, "values": {"powder_d_pm_per_V": 13.8, "largest_d_with_pump_and_harmonic_polarised_alike_pm_per_V": 26.9, "light_polarised_for_that_d": "at θ = 45° from z and φ = 10° from x", "d_pm_per_V": {"d32": -12.6, "d13": 12.2, "d31": 10.3, "d22": -8.41, "d14": 3.56, "d11": 3.05, "d33": 2.68, "d23": 2.42, "d12": 1.48, "d16": 1.31}, "refractive_indices_for_light_polarised": {"at θ = 5° from z and φ = −140° from x": 2.018, "at θ = 85° from z and φ = 59° from x": 2.352, "at θ = 88° from z and φ = −31° from x": 2.565}, "miller_ratio_pm_per_V": 0.162}, "ground_state": {"method": "r²SCAN+rVV10", "program": "dft", "energy_above_hull_meV_per_atom": 101, "magnetic_order": "none"}, "notes_on_the_results": {"notes": ["Miller's ratio is the powder's d over the cube of the mean linear susceptibility. The run bounds its own numerical error at 0.07 pm/V in an entry of d."]}, "run_times": {"this_property": ["r²SCAN DFPT Raman tensors and χ⁽²⁾ with their ground state (7 atoms, 75 k-points, 224-point k-mesh for the density and further k-points of its own for the field's response): 2.8 min on 16 vCPUs (Intel Xeon)."]}}